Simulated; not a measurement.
{"formula": "Ca4MgAg5", "space_group": "P4/mmm", "property": "electric field gradients and quadrupole couplings", "method": {"name": "r²SCAN", "program": "dft", "known_error": "In our tests on 74 crystals, 83 quadrupole couplings of various elements lay typically 10% from the measured ones, and within 25% four times in five, though small ones can be far off."}, "notes": ["The gradients are for atoms at rest. Vzz is the tensor's principal value of largest size. A coupling is the size of eQVzz/h, for the isotope's tabulated quadrupole moment Q (Stone, IAEA, INDC(NDS)-0833, 2021). A site's number counts its element's sites in the structure's order."], "structure": {"cell": {"a": 3.609, "c": 18.134}, "sites": [["Ca", "2g", 0, 0, 0.1882], ["Ca", "2g", 0, 0, 0.3959], ["Mg", "1a", 0, 0, 0], ["Ag", "1d", 0.5, 0.5, 0.5], ["Ag", "2h", 0.5, 0.5, 0.0804], ["Ag", "2h", 0.5, 0.5, 0.2919]], "relaxed_in": "r²SCAN", "starting_structure": "a calculated one from the Alexandria database"}, "values": {"sites": {"Ca1": {"Vzz_1e21_V_per_m2": -0.43, "asymmetry": 0.0, "isotope": "43Ca", "quadrupole_coupling_size_MHz": 0.421, "highest_NQR_line_MHz": 0.09}, "Ca2": {"Vzz_1e21_V_per_m2": -0.48, "asymmetry": 0.0, "isotope": "43Ca", "quadrupole_coupling_size_MHz": 0.475, "highest_NQR_line_MHz": 0.102}, "Mg": {"Vzz_1e21_V_per_m2": 0.49, "asymmetry": 0.0, "Vzz_axis": "along c", "isotope": "25Mg", "quadrupole_coupling_size_MHz": 2.34, "highest_NQR_line_MHz": 0.703}, "Ag1": {"Vzz_1e21_V_per_m2": null}, "Ag2": {"Vzz_1e21_V_per_m2": -1.48, "asymmetry": 0.0}, "Ag3": {"Vzz_1e21_V_per_m2": null}}}, "ground_state": {"method": "r²SCAN", "program": "dft", "energy_above_hull_meV_per_atom": 37, "magnetic_order": "none"}, "notes_on_the_results": {"notes": ["In 10²¹ V/m², Vzz comes out as +0.32 (asymmetry 0.00) at Ag1 and −0.14 (asymmetry 0.00) at Ag3. That isn't given as a value, since it changes much with the k-points.", "At Ca1, Ca2 and Ag2, a coarser mesh of k-points may change the gradient by up to a quarter, or by 0.04 × 10²¹ V/m² where it is small."]}, "run_times": {"this_property": ["r²SCAN single point with electric field gradients (10 atoms, 1,734 k-points): 18 s on 16 vCPUs (AMD EPYC).", "r²SCAN single point with electric field gradients (10 atoms, 784 k-points): 31 s on 4 vCPUs (AMD EPYC).", "Together these used 6.9 vCPU-minutes."]}}